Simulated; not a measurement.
{"formula": "In3UI2Cl6", "space_group": "C2/m", "property": "band gap", "method": {"name": "HSE06, without phonons or spin–orbit coupling", "program": "dft", "known_error": "We have no test on such magnets, and in our tests on four magnetic dioxides of actinides HSE06 missed the measured gap by 0.3 eV on average."}, "notes": ["Whether the gap is direct is judged in the zone of the magnetic cell, which is twice as large as the crystal's primitive cell and folds its bands.", "Spin–orbit coupling, which is left out, splits the 5f bands of uranium, and may change this gap markedly.", "HSE06 with spin–orbit coupling isn't set up here for magnets.", "The remaining notes are on the crystal's structure and ground state.", "The ground state's moments on uranium are the spins alone, without the orbital moments that spin–orbit coupling brings. The real moments on uranium, and their order, may be quite different, or they may vanish.", "The ground state's two gaps alone don't show whether spin–orbit coupling has inverted the bands.", "r²SCAN+U can choose the wrong magnetic order, or give one to a crystal that really has none."], "caution": "The crystal's structure or ground state is in some doubt; see the notes after the results.", "structure": {"cell": {"a": 16.452, "b": 7.964, "c": 6.308, "beta": 97.17}, "sites": [["In", "2a", 0, 0, 0], ["In", "4f", 0.25, 0.25, 0.5], ["U", "2d", 0, 0.5, 0.5], ["I", "4i", 0.1501, 0, 0.8358], ["Cl", "4i", 0.3505, 0, 0.2648], ["Cl", "8j", 0.0634, 0.2464, 0.2616]], "relaxed_in": "r²SCAN+U (U = 1 eV on uranium)", "starting_structure": "a calculated one from the Alexandria database"}, "values": {"band_gap_eV": 0.6, "gap_type": "indirect", "least_direct_gap_eV": 0.63, "band_gap_with_spin_orbit_eV": null, "sizes_of_the_largest_moments_within_atomic_spheres_μB": {"U": 2.66}}, "ground_state": {"method": "r²SCAN+U", "program": "dft", "energy_above_hull_meV_per_atom": 102, "band_gap_eV": 0.23, "band_gap_with_spin_orbit_eV": 0.12, "magnetic_order": "antiferromagnetic"}, "notes_on_the_results": {"notes": ["The remaining notes are on the crystal's structure and ground state.", "The crystal's relaxation moved far from the starting structure."]}, "run_times": {"this_property": ["HSE06 single point with band energies, 5 runs (24 atoms, 12 k-points, spin-polarised): from 25 min (bands at 9 k-points) to 40 min (bands at 14 k-points) on 32 vCPUs (Intel Xeon), summing to 2.4 h.", "PBEsol+U single point, 2 runs (24 atoms, 4 k-points, spin-polarised): 36 s to 5.0 min each on 4 vCPUs (Intel Xeon).", "PBEsol+U search for the lowest filling of the orbitals (24 atoms, 4 k-points, spin-polarised, light settings): 3.2 min on 4 vCPUs (Intel Xeon).", "Together these used 79 vCPU-hours."]}}